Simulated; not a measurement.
{"material": "amorphous SiO₂/largely crystalline HfO₂ with an oxide layer of Tm", "family": "dipole layers between amorphous silica and largely crystalline hafnia", "design": {"dopant": "Tm", "codopant": null, "share": 50}, "added_cations_1e14_per_cm2": {"Tm": 7.26}, "method": "Learned potentials made this structure. NEP89 quenched the two films, and PET-MAD relaxed them, and then, with every mass set to 25 u, melted the middle of the stack at 5000 K, held it at 3200 K for 4.5 ps, cooled it to 1400 K in 9 ps and then to 100 K, and relaxed it. r²SCAN in our DFT code at 500 eV (PAW, Γ point, dipole correction) then relaxed it for up to 12 steps, towards 0.12 eV/Å. Atoms tagged 0 stayed where the potentials put them, and those tagged 2 moved as one body. The undoped stacks' and crystalline oxides' values were calculated beforehand in our DFT code, with the same PAW files. A threshold shift is the vacuum step of a blank, which is the same stack with a layer of HfO₂, less this stack's. The learned potential is poor for open 4f shells, so it melted Lu in place of Tm, and only the DFT relaxation tells the two apart. There Tm is trivalent, with its 4f electrons held in the core, so their levels are left out of the gap.", "check_against_measurements": "This method missed its check: for six elements, differences between mean shifts were 0.32 V off, where 0.25 was allowed and predicting no change gives 0.44. That supports a large change's direction, and not its size. The other quantities are unchecked. No measured shift was compared for Tm.", "limits": "There is no silicon channel, gate metal or fixed charge, and the layer was put at the interface by hand. The potentials have no explicit long-range electrostatics. PET-MAD's energies favour large dipoles more than r²SCAN's do, so it probably exaggerates differences between layers. The slab's free faces can set its gap. The melt's height is fixed by an assumed volume for each oxide, which the added thickness mostly repeats.", "note": "This is one small glass. Its step scatters from glass to glass by 0.6 to 1.2 V, depending on the layer, so only the mean of many is a prediction. A state's shares are as our DFT code divides it among the atoms, and another division would give other shares.", "caution": "Some of these results are doubtful; see the notes after them.", "zero_of_the_shifts": "The blank only adds HfO₂ to HfO₂, which should shift nothing, yet its vacuum step lies 0.26 ± 0.05 V from that of the stack with no layer, for an unknown cause. So the zero of these shifts is unsure by about that much, and those from the blank were mostly more negative than the measured ones.", "threshold_shift_of_all_cells_V": {"mean": -0.266, "standard_error": 0.083, "cells": 126, "mean_from_the_stack_with_no_layer": -0.01}, "r2SCAN": {"vacuum_step_hafnia_less_silica_eV": -1.422, "slab_gap_eV": 3.651, "highest_filled_state_shares": {"Si": 0.0, "O": 0.94, "Hf": 0.01, "Tm": 0.05}, "lowest_empty_state_shares": {"Si": 0.0, "O": 0.39, "Hf": 0.61, "Tm": 0.0}, "threshold_shift_V": 0.03, "largest_force_left_eV_per_angstrom": 0.039, "dopants": {"Tm": {"effective_coordination_number": 4.71, "oxygen_bond_angstrom": 2.193, "share_of_its_oxygens_on_Si": 0.52, "share_of_its_oxygens_on_Hf": 0.44}}, "Si_O_Si_bridges": 41, "oxygens_on_one_Si": 14, "O_O_bonds": 0}, "structure_from_the_learned_potentials": {"cell_angstrom": [10.5, 10.5, 29.0], "elements": "Si O O O O O O O O O Si Si O Si O O O O O Si O O Si Si Si O O Si O O O O O Si Si Si Si O O O Si O Si O O Si O Si O O O O O O O Si Si O O Si O Si Si O O Si O O O O O Si Hf Hf O Hf Hf O O O Hf O Hf O O O O O O O O O O O Hf Hf O O O O O O O O O O O Hf O O O Hf O Hf Hf O Hf O O Hf O Hf Hf O O Hf O O Hf O O Hf Hf O Hf O O O Hf O Hf O O Hf O Tm Tm O Tm O O Tm Tm O O O O O O Tm O Tm O Tm", "tags": "01001000000011111010000110011010001111010101011010101011001001100001111011121212221222222221112211222112122112121211121212221112211121211112122111111111111111111111", "positions_angstrom": [[1.001, 0.464, 6.239], [0.847, 9.688, 10.078], [0.733, 9.462, 5.613], [10.414, 1.648, 5.898], [2.208, 8.579, 11.857], [9.079, 9.995, 8.576], [3.467, 5.588, 7.452], [7.79, 6.24, 5.251], [2.524, 7.428, 5.626], [0.857, 7.606, 7.564], [3.625, 1.691, 6.703], [9.263, 5.832, 5.834], [2.51, 2.194, 14.067], [6.781, 9.523, 14.74], [8.139, 8.558, 14.605], [2.519, 2.128, 11.416], [2.123, 5.168, 14.723], [1.061, 4.887, 7.801], [1.107, 0.348, 12.609], [0.24, 6.236, 8.194], [2.949, 3.075, 7.19], [9.174, 3.035, 7.931], [0.988, 7.881, 5.962], [9.243, 5.329, 10.608], [3.125, 3.645, 11.18], [4.939, 6.402, 5.303], [7.831, 2.153, 5.873], [2.467, 1.236, 12.776], [4.617, 3.656, 11.823], [4.55, 7.909, 7.383], [5.044, 1.418, 10.468], [6.599, 3.22, 7.931], [0.977, 0.293, 7.845], [2.572, 4.368, 8.064], [9.184, 2.336, 11.166], [10.498, 0.166, 9.152], [0.886, 9.507, 11.688], [7.105, 9.016, 10.506], [10.41, 6.859, 5.241], [4.861, 8.282, 12.08], [3.802, 6.824, 6.418], [7.818, 2.447, 10.235], [9.294, 2.764, 6.307], [8.084, 4.865, 9.575], [5.089, 1.95, 6.035], [5.439, 8.474, 10.585], [2.901, 4.073, 9.612], [7.906, 3.385, 8.908], [3.677, 0.071, 12.849], [3.947, 0.714, 7.936], [3.056, 8.255, 14.207], [9.305, 6.053, 7.458], [10.122, 1.401, 10.185], [6.349, 5.993, 7.413], [10.408, 6.166, 9.788], [3.483, 8.919, 12.812], [7.565, 9.588, 8.907], [6.233, 4.165, 5.476], [9.964, 8.957, 12.108], [6.339, 5.727, 5.806], [6.504, 0.295, 8.681], [4.948, 0.477, 9.209], [5.447, 6.846, 15.579], [2.498, 0.951, 5.791], [7.126, 8.416, 7.888], [6.422, 2.822, 6.344], [9.533, 4.225, 5.582], [9.865, 3.884, 11.238], [5.605, 7.12, 9.708], [5.337, 5.848, 14.333], [4.527, 9.483, 9.754], [5.906, 7.376, 8.118], [5.21, 2.812, 19.6], [1.986, 2.917, 19.666], [3.518, 1.732, 19.522], [8.877, 7.025, 23.33], [5.444, 8.118, 19.62], [1.874, 8.279, 21.746], [7.177, 9.505, 20.018], [1.877, 0.304, 21.94], [3.626, 9.691, 22.229], [5.376, 8.279, 21.748], [7.106, 5.506, 18.428], [0.129, 5.875, 23.753], [3.626, 3.068, 23.7], [8.876, 5.552, 21.944], [0.126, 8.315, 23.702], [5.375, 3.028, 21.744], [7.122, 3.067, 23.7], [7.126, 8.317, 23.705], [3.628, 0.628, 23.754], [0.406, 1.758, 19.316], [2.303, 6.507, 18.751], [6.988, 0.188, 15.888], [3.627, 4.44, 22.229], [0.126, 9.69, 22.232], [2.291, 4.654, 12.158], [8.558, 1.206, 18.687], [0.127, 3.066, 23.698], [7.125, 0.628, 23.759], [1.877, 3.03, 21.744], [8.877, 6.676, 18.094], [9.027, 4.288, 18.206], [3.627, 5.877, 23.756], [7.235, 6.899, 19.915], [8.876, 8.279, 21.748], [5.378, 0.304, 21.94], [10.442, 0.234, 18.043], [3.668, 4.253, 19.965], [5.375, 5.554, 21.941], [3.749, 3.739, 16.222], [7.126, 9.69, 22.234], [3.629, 9.016, 20.071], [1.878, 7.024, 23.328], [9.054, 2.91, 19.596], [5.708, 9.015, 17.924], [7.057, 10.42, 17.984], [8.875, 0.303, 21.945], [5.531, 4.065, 17.992], [5.377, 1.775, 23.328], [6.793, 6.443, 16.516], [8.876, 1.775, 23.329], [5.376, 7.025, 23.33], [7.125, 5.878, 23.754], [1.428, 9.421, 17.901], [1.934, 6.998, 15.318], [0.112, 1.412, 16.383], [0.127, 0.627, 23.754], [1.878, 1.776, 23.327], [0.209, 4.205, 20.15], [0.576, 6.685, 16.806], [1.788, 8.323, 19.526], [7.125, 4.441, 22.229], [5.433, 2.508, 14.115], [0.127, 4.44, 22.228], [10.4, 3.644, 14.537], [7.148, 3.906, 20.025], [0.096, 7.03, 19.905], [8.882, 8.138, 19.615], [1.879, 5.554, 21.937], [0.236, 5.612, 18.513], [3.622, 8.318, 23.699], [8.876, 3.029, 21.745], [3.695, 5.193, 17.856], [8.872, 6.189, 11.911], [0.466, 5.115, 13.187], [6.049, 1.691, 12.309], [10.498, 9.552, 20.061], [4.077, 4.219, 13.881], [8.916, 9.251, 17.711], [1.726, 4.06, 17.925], [1.597, 3.093, 15.78], [5.758, 2.592, 16.222], [5.876, 1.5, 18.214], [5.642, 8.424, 15.13], [0.157, 6.966, 14.329], [7.678, 3.119, 15.94], [6.702, 10.154, 13.244], [5.126, 6.333, 18.807], [8.202, 8.224, 12.463], [3.958, 6.651, 16.379], [9.104, 7.343, 16.084], [8.581, 1.92, 12.601], [9.033, 2.114, 14.91]]}, "structure_after_r2SCAN": {"cell_angstrom": [10.5, 10.5, 29.0], "elements": "Si O O O O O O O O O Si Si O Si O O O O O Si O O Si Si Si O O Si O O O O O Si Si Si Si O O O Si O Si O O Si O Si O O O O O O O Si Si O O Si O Si Si O O Si O O O O O Si Hf Hf O Hf Hf O O O Hf O Hf O O O O O O O O O O O Hf Hf O O O O O O O O O O O Hf O O O Hf O Hf Hf O Hf O O Hf O Hf Hf O O Hf O O Hf O O Hf Hf O Hf O O O Hf O Hf O O Hf O Tm Tm O Tm O O Tm Tm O O O O O O Tm O Tm O Tm", "tags": "01001000000011111010000110011010001111010101011010101011001001100001111011121212221222222221112211222112122112121211121212221112211121211112122111111111111111111111", "positions_angstrom": [[1.001, 0.464, 6.239], [0.909, 9.649, 10.046], [0.733, 9.462, 5.613], [10.414, 1.648, 5.898], [2.306, 8.55, 11.848], [9.079, 9.995, 8.576], [3.467, 5.588, 7.452], [7.79, 6.24, 5.251], [2.524, 7.428, 5.626], [0.857, 7.606, 7.564], [3.625, 1.691, 6.703], [9.263, 5.832, 5.834], [2.805, 2.183, 13.914], [7.054, 9.558, 14.586], [8.421, 8.622, 14.473], [2.6, 2.154, 11.298], [2.412, 5.156, 14.63], [1.061, 4.887, 7.801], [1.254, 0.35, 12.539], [0.24, 6.236, 8.194], [2.949, 3.075, 7.19], [9.174, 3.035, 7.931], [0.988, 7.881, 5.962], [9.297, 5.308, 10.597], [3.288, 3.639, 11.104], [4.939, 6.402, 5.303], [7.831, 2.153, 5.873], [2.632, 1.236, 12.634], [4.805, 3.631, 11.676], [4.55, 7.909, 7.383], [5.054, 1.41, 10.42], [6.599, 3.22, 7.931], [0.977, 0.293, 7.845], [2.572, 4.368, 8.064], [9.318, 2.332, 11.098], [10.526, 0.118, 9.14], [0.989, 9.485, 11.657], [7.137, 9.003, 10.469], [10.41, 6.859, 5.241], [4.956, 8.26, 12.054], [3.802, 6.824, 6.418], [7.882, 2.431, 10.242], [9.294, 2.764, 6.307], [8.101, 4.854, 9.597], [5.089, 1.95, 6.035], [5.482, 8.458, 10.556], [2.978, 4.101, 9.578], [7.906, 3.385, 8.908], [3.83, 0.082, 12.675], [3.947, 0.714, 7.936], [3.274, 8.393, 14.201], [9.305, 6.053, 7.458], [10.212, 1.395, 10.118], [6.349, 5.993, 7.413], [10.426, 6.187, 9.785], [3.61, 8.952, 12.748], [7.565, 9.588, 8.907], [6.233, 4.165, 5.476], [10.057, 8.951, 12.064], [6.339, 5.727, 5.806], [6.504, 0.295, 8.681], [4.947, 0.455, 9.188], [5.841, 6.843, 15.356], [2.498, 0.951, 5.791], [7.126, 8.416, 7.888], [6.422, 2.822, 6.344], [9.533, 4.225, 5.582], [9.979, 3.873, 11.151], [5.632, 7.095, 9.702], [5.736, 5.905, 14.063], [4.554, 9.455, 9.734], [5.906, 7.376, 8.118], [5.68, 2.767, 19.366], [2.46, 2.864, 19.415], [3.99, 1.689, 19.255], [9.372, 6.947, 23.064], [5.919, 8.043, 19.358], [2.368, 8.202, 21.479], [7.663, 9.437, 19.767], [2.371, 0.227, 21.674], [4.12, 9.614, 21.963], [5.87, 8.202, 21.481], [7.532, 5.439, 18.172], [0.624, 5.798, 23.487], [4.12, 2.991, 23.434], [9.371, 5.475, 21.678], [0.621, 8.237, 23.436], [5.869, 2.951, 21.478], [7.616, 2.99, 23.433], [7.62, 8.24, 23.439], [4.122, 0.551, 23.488], [0.9, 1.698, 19.043], [2.776, 6.45, 18.501], [7.312, 0.237, 15.701], [4.121, 4.362, 21.963], [0.621, 9.612, 21.966], [2.529, 4.675, 12.1], [9.05, 1.124, 18.459], [0.621, 2.989, 23.432], [7.62, 0.55, 23.492], [2.371, 2.952, 21.478], [9.29, 6.574, 17.877], [9.558, 4.183, 17.914], [4.121, 5.8, 23.49], [7.686, 6.828, 19.678], [9.37, 8.202, 21.481], [5.872, 0.226, 21.674], [10.92, 0.156, 17.807], [4.132, 4.201, 19.721], [5.87, 5.476, 21.674], [4.15, 3.698, 15.999], [7.62, 9.612, 21.968], [4.111, 8.946, 19.805], [2.372, 6.947, 23.061], [9.546, 2.845, 19.322], [6.225, 8.923, 17.666], [7.531, 10.367, 17.786], [9.37, 0.226, 21.678], [5.971, 3.982, 17.743], [5.871, 1.697, 23.061], [7.196, 6.432, 16.266], [9.37, 1.698, 23.063], [5.87, 6.947, 23.064], [7.619, 5.801, 23.488], [1.943, 9.386, 17.639], [2.271, 7.0, 15.216], [0.507, 1.336, 16.165], [0.621, 0.55, 23.488], [2.372, 1.699, 23.061], [0.685, 4.143, 19.901], [0.962, 6.804, 16.698], [2.269, 8.26, 19.253], [7.619, 4.363, 21.963], [5.755, 2.559, 13.934], [0.622, 4.363, 21.962], [10.711, 3.6, 14.407], [7.64, 3.862, 19.753], [0.563, 6.967, 19.662], [9.347, 8.049, 19.37], [2.373, 5.477, 21.671], [0.68, 5.553, 18.273], [4.117, 8.241, 23.433], [9.37, 2.952, 21.479], [4.14, 5.126, 17.609], [8.961, 6.148, 11.915], [0.715, 5.129, 13.104], [6.264, 1.721, 12.129], [10.975, 9.481, 19.788], [4.401, 4.266, 13.741], [9.385, 9.173, 17.446], [2.167, 4.027, 17.694], [1.936, 3.075, 15.611], [6.118, 2.469, 16.017], [6.361, 1.416, 18.066], [5.936, 8.442, 14.964], [0.478, 6.979, 14.23], [8.018, 3.076, 15.774], [6.903, 10.151, 13.089], [5.596, 6.261, 18.546], [8.276, 8.19, 12.361], [4.37, 6.596, 16.151], [9.468, 7.395, 15.9], [8.79, 1.883, 12.536], [9.365, 2.039, 14.75]]}, "notes_on_the_results": {"known_limit": "Where our DFT code holds a lanthanide's 4f shell in the core, it uses pslibrary's PAW files with an added f projector. That projector was set by agreement with VASP, so a repeat in VASP isn't wholly independent. "}, "run_times": ["melt and quench of 2 cells with the learned potential PET-MAD, 64 runs (164 atoms): 2,026 to 4,630 s each on 4 vCPUs (AMD EPYC, Intel Xeon).", "r²SCAN relaxation in our DFT code, 127 runs (164 atoms): 117 to 1,345 s each on 16 vCPUs (AMD EPYC, Intel Xeon).", "HSE06 single point in our DFT code, 4 runs (164 atoms): 503 to 930 s each on 16 vCPUs (AMD EPYC, Intel Xeon)."]}